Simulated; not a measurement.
{"film": "amorphous InGaZnO₄ (cooled at 270 K/ps)", "defect": "none", "method": "Plane-wave PAW DFT in VASP 6.6.1, with the potentials In_d, Ga_d_GW, Zn, O and H, at 450 eV, in a periodic amorphous cell of about 72 metal atoms, made self-consistent at the one k-point (¼, ¼, ¼). Each run begins with a rough one in PBEsol, which in a charged cell gives a BRMIX warning, as it starts from neutral atoms. Every run is a single point at a structure that r²SCAN relaxed in our DFT code, in a cell that a learned potential had quenched. r²SCAN and LAK are meta-GGAs, and HSE06 is a screened hybrid. A shift is a core electron's binding energy, as XPS sees it, less its element's mean in the perfect cell. An initial-state shift has no hole, and is that of the depth of r²SCAN's 1s level, for the metals too. A shift with the hole comes from the cost in total energy of taking an electron from one atom's O 1s, In 3d, Ga 2p or Zn 2p shell and out of the cell, while the valence electrons relax, without spin, and the atoms and the other core electrons are held. That cost less the 1s level's depth is set against its mean over eight O, or two atoms of that metal, drawn at random from the perfect cell, and the difference is added to the initial-state shift. So a cell's drawn atoms of one element have the same mean shift in every method, and the methods' agreement on the metals is partly by construction. The crystals were relaxed in r²SCAN in VASP, and then run likewise. In, Ga and Zn count as bonded to O within 2.65, 2.35 and 2.5 Å, and to H within 2.45, 2.2 and 2.25, and H to O within 1.3.", "film's_making": "The film is modelled by 8 cubic, periodic and stoichiometric cells of 168 atoms, with no surface and no hydrogen of their own. A learned potential cooled each from a melt, at 270 K/ps from 1,900 to 700 K, at no pressure. r²SCAN relaxed the cells to zero pressure, though a cube keeps a shear stress of about 1 GPa, and aged them: it put a vacancy (neutral, and +2) or a proton at each O, or a hydride beside each metal atom, relaxed, undid that and relaxed again, and kept any form that was over 0.04 eV lower with no O–O or metal–metal bond. A wider search can still find lower ones. A sputtered or ALD film isn't made so, and its structure may differ.", "known_errors": "An initial-state shift can have the wrong sign beside a defect: in our first 450 or so defects, r²SCAN's hole added 0.4 to 1.0 eV at a hydroxyl, and took 0.3 to 1.0 eV from a metal with trapped electrons, 0.2 ± 0.1 from a hydride's metal and 0.1 ± 0.2 from an O beside a vacancy. Beside a charged defect that was alone, with no free carriers, the shifts would be roughly 0.2 eV higher for each positive charge and lower for each negative one, which can be 100% of them, and that isn't added. The few drawn atoms leave the zero of the shifts with a hole unsure by about 0.04 eV, or 8% of a shift of 0.5 eV. In five defects' cells, a cutoff of 600 eV or four k-points moved r²SCAN's shifts by at most 0.01 eV, or 2% of their mean size. Between gases, such shifts were within about 5% of those of PySCF with all electrons, though each metal had only two or three gases. No larger cell was tried, and no second code has repeated a film.", "lab_check": "Against hydroxyls' measured O 1s shifts in eight crystalline hydroxides and oxyhydroxides, r²SCAN's were 14% (0.16 eV) off on average, mostly too small, which passes our bar of 25%. LAK's and HSE06's were 12% off. In amorphous InGaZnO₄, ZnGa₂O₄ and ZnAl₂O₄, seven separations of O 1s from a metal's line, less the same in that metal's own oxide, were 92% (0.23 eV) off in r²SCAN, which misses that bar, though the sources themselves scatter by 0.1 to 0.3 eV. The shifts of metal–metal bonds in GaSe and InSe had the right sign and were 33% too small, but are too few for a test. No shift at a vacancy or a hydride was checked.", "series": "XPS shifts: perfect cells of amorphous InGaZnO₄ (cooled at 270 K/ps)", "cell": {"name": "cell 1", "atoms": "In24 Ga24 Zn24 O96", "side_Å": 13.06, "film's_density_g/cm³": 5.75}, "atoms": [{"line": "In 3d of atom 6", "neighbours": "O at 2.10, 2.11, 2.13, 2.15, 2.26 and 2.56 Å; nearest metal In at 3.08 Å", "initial-state_shift_in_r²SCAN_eV": -0.23, "shift_with_the_hole_eV": {"r²SCAN": -0.25, "LAK": -0.25, "HSE06": -0.26}}, {"line": "In 3d of atom 17", "neighbours": "O at 2.10, 2.13, 2.14, 2.15 and 2.17 Å; nearest metal In at 3.19 Å", "initial-state_shift_in_r²SCAN_eV": -0.04, "shift_with_the_hole_eV": {"r²SCAN": -0.02, "LAK": -0.02, "HSE06": -0.01}}, {"line": "Ga 2p of atom 34", "neighbours": "O at 1.78, 1.84, 1.87 and 1.89 Å; nearest metal In at 2.81 Å", "initial-state_shift_in_r²SCAN_eV": 0.16, "shift_with_the_hole_eV": {"r²SCAN": 0.17, "LAK": 0.16, "HSE06": 0.18}}, {"line": "Ga 2p of atom 45", "neighbours": "O at 1.84, 1.86, 1.86 and 1.88 Å; nearest metal In at 3.01 Å", "initial-state_shift_in_r²SCAN_eV": -0.03, "shift_with_the_hole_eV": {"r²SCAN": -0.05, "LAK": -0.04, "HSE06": -0.05}}, {"line": "Zn 2p of atom 52", "neighbours": "O at 1.88, 1.95, 2.02 and 2.17 Å; nearest metal Ga at 2.83 Å", "initial-state_shift_in_r²SCAN_eV": 0.2, "shift_with_the_hole_eV": {"r²SCAN": 0.16, "LAK": 0.15, "HSE06": 0.15}}, {"line": "Zn 2p of atom 68", "neighbours": "O at 1.91, 1.97, 1.98, 2.16 and 2.47 Å; nearest metal In at 2.99 Å", "initial-state_shift_in_r²SCAN_eV": 0.27, "shift_with_the_hole_eV": {"r²SCAN": 0.31, "LAK": 0.32, "HSE06": 0.32}}, {"line": "O 1s of atom 94", "neighbours_(and_how_many_O_each_metal_has)": "Ga at 1.84 Å (4 O), In at 2.07 Å (5 O), In at 2.17 Å (5 O)", "initial-state_shift_in_r²SCAN_eV": -0.11, "shift_with_the_hole_eV": {"r²SCAN": -0.09, "LAK": -0.09, "HSE06": -0.08}}, {"line": "O 1s of atom 109", "neighbours_(and_how_many_O_each_metal_has)": "Ga at 1.83 Å (4 O), Zn at 1.96 Å (4 O), In at 2.13 Å (6 O)", "initial-state_shift_in_r²SCAN_eV": -0.09, "shift_with_the_hole_eV": {"r²SCAN": -0.04, "LAK": -0.03, "HSE06": -0.07}}, {"line": "O 1s of atom 110", "neighbours_(and_how_many_O_each_metal_has)": "Ga at 1.86 Å (4 O), In at 2.10 Å (5 O), In at 2.15 Å (5 O)", "initial-state_shift_in_r²SCAN_eV": -0.27, "shift_with_the_hole_eV": {"r²SCAN": -0.25, "LAK": -0.24, "HSE06": -0.25}}, {"line": "O 1s of atom 112", "neighbours_(and_how_many_O_each_metal_has)": "Ga at 1.87 Å (4 O), Ga at 1.88 Å (4 O), In at 2.13 Å (4 O)", "initial-state_shift_in_r²SCAN_eV": 0.64, "shift_with_the_hole_eV": {"r²SCAN": 0.79, "LAK": 0.81, "HSE06": 0.83}}, {"line": "O 1s of atom 134", "neighbours_(and_how_many_O_each_metal_has)": "Ga at 1.86 Å (4 O), In at 2.15 Å (6 O), In at 2.35 Å (6 O), In at 2.45 Å (6 O)", "initial-state_shift_in_r²SCAN_eV": 0.21, "shift_with_the_hole_eV": {"r²SCAN": 0.07, "LAK": 0.09, "HSE06": 0.08}}, {"line": "O 1s of atom 146", "neighbours_(and_how_many_O_each_metal_has)": "Ga at 1.90 Å (5 O), Zn at 1.98 Å (4 O), Zn at 2.05 Å (4 O), In at 2.19 Å (5 O)", "initial-state_shift_in_r²SCAN_eV": 0.05, "shift_with_the_hole_eV": {"r²SCAN": 0.02, "LAK": -0.01, "HSE06": 0.01}}, {"line": "O 1s of atom 149", "neighbours_(and_how_many_O_each_metal_has)": "Zn at 1.93 Å (4 O), Zn at 1.98 Å (5 O), Ga at 2.07 Å (6 O), In at 2.11 Å (6 O)", "initial-state_shift_in_r²SCAN_eV": 0.64, "shift_with_the_hole_eV": {"r²SCAN": 0.56, "LAK": 0.54, "HSE06": 0.56}}, {"line": "O 1s of atom 155", "neighbours_(and_how_many_O_each_metal_has)": "Ga at 1.84 Å (4 O), Zn at 2.00 Å (4 O), In at 2.11 Å (5 O)", "initial-state_shift_in_r²SCAN_eV": -0.4, "shift_with_the_hole_eV": {"r²SCAN": -0.39, "LAK": -0.4, "HSE06": -0.42}}], "initial-state_shifts_of_all_its_atoms_in_r²SCAN_eV": {"In": {"atoms": 24, "standard_deviation": 0.2, "least": -0.31, "most": 0.61, "mean_by_neighbours,_where_three_or_more_have_them": {"the 11 with 5 O": -0.02, "the 12 with 6 O": 0.0}}, "Ga": {"atoms": 24, "standard_deviation": 0.22, "least": -0.29, "most": 0.6, "mean_by_neighbours,_where_three_or_more_have_them": {"the 18 with 4 O": 0.0, "the 5 with 5 O": -0.12}}, "Zn": {"atoms": 24, "standard_deviation": 0.24, "least": -0.41, "most": 0.65, "mean_by_neighbours,_where_three_or_more_have_them": {"the 21 with 4 O": -0.05}}, "O": {"atoms": 96, "standard_deviation": 0.33, "least": -0.66, "most": 0.82, "mean_by_neighbours,_where_three_or_more_have_them": {"the 6 with Ga2Zn": 0.03, "the 7 with GaZn2": -0.28, "the 8 with In2Ga": -0.13, "the 3 with In2Ga2": 0.33, "the 7 with In2GaZn": 0.36, "the 4 with In2Zn": -0.16, "the 4 with In3": -0.52, "the 6 with In3Ga": 0.13, "the 4 with In3Zn": -0.22, "the 8 with InGa2": 0.13, "the 5 with InGa2Zn": 0.27, "the 14 with InGaZn": -0.25, "the 9 with InGaZn2": 0.17, "the 5 with InZn3": 0.15}}}, "mean_binding_energy_of_O_1s_less_a_metal_line's,_less_the_same_in_its_crystalline_oxide_eV": {"In 3d, against In₂O₃": {"r²SCAN": 0.11, "LAK": 0.12, "HSE06": 0.1}, "Ga 2p, against β-Ga₂O₃": {"r²SCAN": -0.28, "LAK": -0.23, "HSE06": -0.29}, "Zn 2p, against ZnO": {"r²SCAN": -0.38, "LAK": -0.36, "HSE06": -0.34}}, "mean_seconds_for_one_hole_on_16_vCPUs,_with_the_last_two_starting_from_r²SCAN's_orbitals": {"the start in PBEsol": 282, "r²SCAN": 476, "LAK": 547, "HSE06": 2952}, "run_times": ["r²SCAN ground state, with core levels and field gradients, in VASP (168 atoms): 793 s on 16 vCPUs (AMD EPYC).", "single points with a core hole in r²SCAN, then LAK, then HSE06, in VASP, 14 runs (168 atoms): 3,336 to 5,674 s each on 16 vCPUs (AMD EPYC, Intel Xeon).", "LAK ground state, with core levels and field gradients, in VASP (168 atoms): 1,327 s on 16 vCPUs (Intel Xeon).", "HSE06 ground state, with core levels and field gradients, in VASP (168 atoms): 2,745 s on 16 vCPUs (AMD EPYC)."]}